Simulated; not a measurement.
{"formula": "CsPb2TiCl8", "space_group": "P-1", "property": "relaxed structure and formation energy", "method": {"name": "r²SCAN+U+rVV10 (U = 1.4 eV on Ti)", "program": "dft", "known_error": "On oxides and halides with a U in our tests, it missed measured formation enthalpies by 0.03 eV per atom and volumes by 2% on average. Its competing phases and elements may have used any of our builds. Put on one zero, their energies agreed within 0.13 meV per atom in nine of ten, but about one magnetic run in fifty ended in another state."}, "notes": ["A learned potential took the relaxation's first steps, and DFT finished it. No distortion of lower symmetry was looked for, except any that an order of spins or orbitals brings, so the crystal may be unstable against one.", "The values with spin–orbit coupling rest on a further run, with no atom moved and the spins started along c. All the others leave it out. In our tests on four compounds of Pb, formation energies lay 0.12 eV per atom below measured enthalpies on average without the coupling, and 0.03 below with it.", "The hull is built from a list of measured and predicted phases of these elements, in the same method. Most of those were relaxed by a learned potential and then loosely by DFT, which in a few left the potential's cell as it was.", "The energies of the metals with a U, and of O₂, F₂ and Cl₂, each have a shift that is fitted to measured formation enthalpies.", "A label such as Cl1 counts that element's sites, in the structure's order.", "The formation energy is relative to bcc Cs, fcc Pb, Ti's fitted energy and Cl₂'s fitted energy.", "Our list of phases has no other structure of this formula, so none was compared.", "In our tests on five chlorides and bromides, the gap in r²SCAN with a U was up to 1.5 eV too narrow.", "r²SCAN+U+rVV10 can choose the wrong magnetic order, or give one to a crystal that really has none.", "A U can give moments to a compound with one d electron that really has none, as it does the metal SrVO₃, and VO₂, whose ions really pair."], "caution": "Some of these results are doubtful; see the notes after them.", "values": {"formation_energy_eV_per_atom": -1.712, "energy_above_hull_meV_per_atom": 40, "band_gap_eV": 1.69, "gap_is_direct": false, "least_direct_gap_eV": 1.79, "density_g_per_cm3": 4.19, "volume_Å3_per_atom": 28.99, "magnetic_order": "ferromagnetic", "kind_of_order_is_decided_in_this_method": false, "net_moment_μB_per_formula_unit": 1.0, "formation_energy_with_spin_orbit_eV_per_atom": -1.661, "band_gap_with_spin_orbit_eV": 1.65, "dimensions_of_bonding": 3, "is_polar": false, "nearest_neighbours_Å": {"Ti–Cl": 2.42, "Pb–Cl": 2.73, "Cs–Cl": 3.45}, "neighbours": {"Cs": "12 Cl at 3.45 to 3.85 Å", "Pb": "7 Cl at 2.73 to 3.29 Å [1 more Cl at 3.92 Å]", "Ti": "6 Cl (4 at 2.42 and 2 at 2.48 Å) [TiCl₆ octahedron]", "Cl1": "1 Ti at 2.48 Å, 1 Pb at 2.87 Å (Ti–Cl–Pb 89°) and 2 Cs at 3.71 and 3.79 Å", "Cl2 and Cl3": "1 Ti at 2.42 Å, 2 Pb at 3.04 to 3.29 Å and 1 Cs at 3.45 to 3.65 Å", "Cl4": "2 Pb at 2.73 and 2.79 Å (102° apart) and 2 Cs at 3.63 and 3.85 Å"}, "shortest_distances_of_other_pairs_Å": {"Pb–Ti": 3.75}, "lowest_mixture_of_other_formulas": [{"formula": "PbCl2", "space_group": "Pnma", "share_of_atoms": 0.5, "formation_energy_eV_per_atom": -1.389, "structure_is_from": "the Materials Project"}, {"formula": "Cs3Ti2Cl9", "space_group": "Cmc2_1", "share_of_atoms": 0.292, "formation_energy_eV_per_atom": -2.166, "structure_is_from": "the Materials Project"}, {"formula": "CsTi2Cl7", "space_group": "P2/c", "share_of_atoms": 0.208, "formation_energy_eV_per_atom": -2.041, "structure_is_from": "the Materials Project"}], "energy_above_that_mixture_meV_per_atom": 40}, "structure": {"cell": {"a": 6.734, "b": 6.578, "c": 8.247, "alpha": 72.29, "beta": 90.92, "gamma": 91.74}, "sites": [["Cs", "1a", 0, 0, 0], ["Pb", "2i", 0.4622, 0.4586, 0.2658], ["Ti", "1g", 0, 0.5, 0.5], ["Cl", "2i", 0.0389, 0.421, 0.2274], ["Cl", "2i", 0.2532, 0.7786, 0.4071], ["Cl", "2i", 0.2499, 0.2417, 0.6261], ["Cl", "2i", 0.4743, 0.7734, 0.9604]], "relaxed_in": "r²SCAN+U+rVV10 (U = 1.4 eV on Ti)", "before_relaxation": {"source": "a calculated one from the Alexandria database", "space_group": "P-1", "cell": {"a": 7.024, "b": 7.169, "c": 8.235, "alpha": 74.77, "beta": 89.24, "gamma": 88.63}, "sites": [["Cs", "1a", 0, 0, 0], ["Pb", "2i", 0.4612, 0.4753, 0.2625], ["Ti", "1g", 0, 0.5, 0.5], ["Cl", "2i", 0.0618, 0.4177, 0.2329], ["Cl", "2i", 0.2433, 0.7461, 0.4194], ["Cl", "2i", 0.2467, 0.2698, 0.6303], ["Cl", "2i", 0.459, 0.7601, 0.9671]]}}, "notes_on_the_results": {"notes": ["The lowest orders that were compared lie within 1 meV per magnetic atom of each other, so in this method the crystal would order only below about 10 K, if at all, unless other pairs of spins couple more strongly.", "Through its 7 Cl, Pb shares faces with 1 Pb and 1 Ti, and edges with 1 Pb and 1 Ti. Through its 6 Cl, Ti shares faces with 2 Pb, and edges with 2 Pb. That count leaves out Cs.", "The magnetic order is undecided, since the lowest states are too close to rank with confidence.", "The gap depends on the order: in r²SCAN+U+rVV10 and on the same k-points, another state, with opposed spins and no net moment, has a gap that is 0.06 eV wider.", "Occupations of the d shells' natural orbitals, out of 1 for each spin, with U = 1.4 eV on Ti: Ti, majority 0.99, 0.28, 0.24, 0.11, 0.10 and minority 0.24, 0.22, 0.09, 0.08, 0.06.", "The electrons with a U may settle in several states, and this is the lowest that a search found in this cell.", "The band gap is indirect, from the zone-boundary point k = (0.5, 0, −0.5) to the zone-boundary point k = (0, 0, 0.5). Both edges of the gap belong to the majority spin. The least direct gap within one spin lies at the zone-boundary point k = (0, 0, 0.5). Here k is in the reciprocal axes of the conventional cell."]}, "run_times": {"relaxation_and_ground_state": ["The learned potential PET-MAD, first guess at the structure, which DFT may not use (12 atoms): 13 s on 4 vCPUs (AMD EPYC).", "r²SCAN+U+rVV10 single point, 24 runs (spin-polarised): from 10 s (12 atoms, 32 k-points, light settings) to 1.8 min (24 atoms, 72 k-points) on 16 vCPUs, summing to 10 min.", "r²SCAN+U+rVV10 single point, 3 runs (12 atoms, light settings): from 23 s (32 k-points) to 33 s (18 k-points, spin-polarised) on 4 vCPUs (Intel Xeon), summing to 79 s.", "r²SCAN+U+rVV10 search for the lowest filling of the orbitals, 2 runs (12 atoms, spin-polarised, light settings): 54 s (12 k-points) and 12 min (8 k-points) on 4 vCPUs (Intel Xeon).", "r²SCAN+U+rVV10 relaxation, 2 runs (12 atoms, spin-polarised): 23 s (32 k-points, 2 steps) and 30 s (24 k-points, 9 steps) on 16 vCPUs (Intel Xeon).", "r²SCAN+U+rVV10 single point with band energies, 4 runs (12 atoms, spin-polarised): from 10 s (3×3×3 k-mesh, bands at 16 k-points) to 36 s (144 k-points, bands at 114 k-points) on 16 vCPUs (Intel Xeon), summing to 1.9 min.", "r²SCAN+U+rVV10+SOC single point with band energies (12 atoms, 3×3×3 k-mesh, bands at 16 k-points): 58 s on 16 vCPUs (Intel Xeon).", "Together these used 4.7 vCPU-hours."]}}